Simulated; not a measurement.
{"formula": "CaMg2Ir", "space_group": "Pnma", "property": "optical response and colour of a metal", "method": {"name": "r²SCAN", "program": "dft", "known_error": "In our tests on 21 metals, its reflectance near 633 nm missed the measured one by 4 percentage points in the median, but by 19 to 28 in copper, TiN and AuAl₂, and in an earlier test by 38 in VN."}, "notes": ["The spectrum is that of independent particles, without local fields or spin–orbit coupling. The free electrons' damping isn't calculated, but taken as 0.1 eV. The transitions between bands are smeared by 0.1 eV, and their lifetimes, which would smooth peaks and dips, are left out.", "A reflectance is a flat surface's at normal incidence, and the colour is that of its mirror reflection in daylight. They and ε are means over polarisations. The film is free-standing and has that mean ε, and the sunlight is AM1.5G. The sphere is far smaller than the wavelength, and a value for a range is a mean over photon energy.", "The lowest plasmon is taken as the first energy at which ε₁ rises through zero with an ε₂ under 2, or under 5 if that zero is sharp. The strongest peak of energy loss can lie far higher."], "caution": "The crystal's structure or ground state is in some doubt; see the notes after the results.", "structure": {"cell": {"a": 7.859, "b": 7.803, "c": 5.619}, "sites": [["Ca", "4c", 0.0329, 0.25, 0.0979], ["Mg", "8d", 0.1647, 0.0587, 0.606], ["Ir", "4c", 0.373, 0.25, 0.8867]], "relaxed_in": "r²SCAN", "starting_structure": "a guess, made by putting other elements into another crystal's structure, and relaxing or resizing it with learned potentials"}, "values": {"unscreened_plasma_energy_of_free_electrons_eV": 3.33, "least_unscreened_plasma_energy_over_polarisations_eV": 3.03, "polarisation_of_plasmon_and_onset": "along b", "lowest_plasmon_eV": 7.82, "interband_onset_eV": null, "reflectance_percent": {"450 nm": 53, "550 nm": 55, "633 nm": 57, "650 nm": 57}, "permittivity_at_633_nm": {"ε1": -4.8, "ε2": 15}, "interband_ε2": {"0.5 eV": 51, "0.75 eV": 40, "1 eV": 38, "1.25 eV": 30, "1.5 eV": 19, "2 eV": 15, "3 eV": 9.1, "5 eV": 4.0}, "plasmonic_quality_−ε1/ε2_at_633_nm": 0.31, "colour_CIELAB": {"L*": 79, "a*": 0, "b*": 2, "C*": 2}, "sunlight_absorbed_by_an_opaque_piece_percent": 40, "daylight_through_a_10_nm_film_percent": 30, "width_of_hyperbolic_range_eV": 0.0, "absorption_of_a_small_sphere_in_water_um2_per_um3": {"400 to 700 nm": 22, "700 to 1350 nm": 5.7}, "mean_interband_ε2_from_800_to_2500_nm": 35}, "ground_state": {"method": "r²SCAN", "program": "dft", "energy_above_hull_meV_per_atom": 0, "magnetic_order": "none"}, "notes_on_the_results": {"notes": ["The free electrons' plasma energy is 3.33 eV (3.1 along a, 3.8 along b and 3.0 along c). The plasmon is given for light polarised along b, where the crystal conducts best. With the transitions between bands, the lowest plasmon lies at 7.82 eV, where that polarisation's ε₁ rises through zero and ε₂, with the free electrons' part, is 1.8. By axis, the lowest plasmons are: none under 8 eV (a zero at 0.69 eV is too damped) along a, 7.82 eV along b and none under 8 eV (a zero at 0.80 eV is too damped) along c.", "For light polarised along b, the ε₂ of the transitions between bands is already over 1 at 0.3 eV, the lowest energy that is looked at, so no onset is given. A clear window, in which it stays under 1 just above the plasmon, is looked for only where the plasmon lies under 5 eV.", "At 633 nm, depending on the polarisation, it reflects 57% along a, 60% along b and 52% along c, a contrast of 8 points.", "The absorption of a small sphere of it in water has no strong, clear peak between 0.5 and 5 eV, but rises to 122 μm² per μm³ by 5 eV. The sphere's plasmon needs ε₁ near −3.5 and a small ε₂.", "From 0.70 eV to 1.13 eV, ε₁ is negative for one polarisation and positive for another, and that is the widest of several such stretches. But to count as hyperbolic it has to be larger in size than ε₂ in both, and no such range is 0.05 eV wide. Within that stretch it comes nearest at 0.84 eV, where ε is 6.9 + 41i along a, −24 + 48i along b and 0.52 + 32i along c.", "The remaining notes are on the crystal's structure and ground state.", "Learned potentials relaxed some other structures of this formula and put them higher, and DFT didn't calculate them, so one may still be lower."]}, "run_times": {"this_property": ["r²SCAN single point with independent-particle optics (16 atoms, 200 k-points, 100-point k-mesh for the optics, 234 bands, k·p interpolation between the k-points): 39 s on 16 vCPUs (AMD EPYC)."]}}